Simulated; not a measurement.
{"formula": "Sc4Ni13C4", "space_group": "Cmmm", "property": "electric field gradients and quadrupole couplings", "method": {"name": "r²SCAN", "program": "our DFT code", "known_error": "In our tests on 74 crystals, 83 quadrupole couplings of various elements lay typically 10% from the measured ones, and within 25% four times in five, though small ones can be far off."}, "notes": ["The gradients are for atoms at rest. Vzz is the tensor's principal value of largest size. A coupling is the size of eQVzz/h, for the isotope's tabulated quadrupole moment Q (Stone, IAEA, INDC(NDS)-0833, 2021). A site's number counts its element's sites in the structure's order."], "caution": "Some of these results are doubtful; see the notes after them.", "values": {"sites": {"Sc1": {"Vzz_1e21_V_per_m2": -0.29, "asymmetry": 0.0, "Vzz_axis": "along b", "isotope": "45Sc", "quadrupole_coupling_size_MHz": 1.54, "highest_NQR_line_MHz": 0.329}, "Sc2": {"Vzz_1e21_V_per_m2": 0.2, "asymmetry": 0.96, "Vzz_axis": "along a", "isotope": "45Sc", "quadrupole_coupling_size_MHz": 1.06, "highest_NQR_line_MHz": 0.206}, "Ni1": {"Vzz_1e21_V_per_m2": -3.24, "asymmetry": 0.21, "isotope": "61Ni", "quadrupole_coupling_size_MHz": 12.7, "highest_NQR_line_MHz": 6.39}, "Ni2": {"Vzz_1e21_V_per_m2": -1.44, "asymmetry": 0.3, "isotope": "61Ni", "quadrupole_coupling_size_MHz": 5.66, "highest_NQR_line_MHz": 2.87}, "Ni3": {"Vzz_1e21_V_per_m2": -3.44, "asymmetry": 0.87, "isotope": "61Ni", "quadrupole_coupling_size_MHz": 13.5, "highest_NQR_line_MHz": 7.52}, "Ni4": {"Vzz_1e21_V_per_m2": -2.1, "asymmetry": 0.94, "isotope": "61Ni", "quadrupole_coupling_size_MHz": 8.22, "highest_NQR_line_MHz": 4.67}, "Ni5": {"Vzz_1e21_V_per_m2": -0.75, "asymmetry": 0.73, "isotope": "61Ni", "quadrupole_coupling_size_MHz": 2.94, "highest_NQR_line_MHz": 1.59}, "C1": {"Vzz_1e21_V_per_m2": -0.16, "asymmetry": 0.62}, "C2": {"Vzz_1e21_V_per_m2": -2.92, "asymmetry": 0.63}}}, "structure": {"cell": {"a": 11.384, "b": 11.706, "c": 3.738}, "sites": [["Sc", "4g", 0.1502, 0, 0], ["Sc", "4i", 0, 0.3171, 0], ["Ni", "2c", 0.5, 0, 0.5], ["Ni", "4e", 0.25, 0.25, 0], ["Ni", "4g", 0.3745, 0, 0], ["Ni", "8q", 0.1057, 0.1793, 0.5], ["Ni", "8q", 0.1838, 0.3927, 0.5], ["C", "4f", 0.25, 0.25, 0.5], ["C", "4j", 0, 0.0575, 0.5]], "relaxed_in": "r²SCAN", "starting_structure": "a calculated one from the Alexandria database"}, "ground_state": {"method": "r²SCAN", "program": "our DFT code", "energy_above_hull_meV_per_atom": 0, "magnetic_order": "none"}, "notes_on_the_results": {"notes": ["The gradient at Ni1, Ni2, Ni3, Ni4 and Ni5 is less sure than the known error says. In our repeats of gradients over 0.3 × 10²¹ V/m² that passed our other checks, our DFT code's and VASP's sizes differed by over a quarter at 17 of 48 sites of Ni and 12 of 44 of Ir, against 4% of all others.", "At Ni1, Ni2, Ni3, Ni4, Ni5, C1 and C2, a coarser mesh of k-points may change the gradient by up to a quarter, or by 0.04 × 10²¹ V/m² where it is small.", "Where the asymmetry is near 1, Vzz's sign and axis say little."]}, "run_times": {"this_property": ["Our DFT code, r²SCAN single point with electric field gradients, 2 runs (21 atoms): 47 s (350 k-points) and 1.9 min (768 k-points) on 16 vCPUs (Intel Xeon)."]}}